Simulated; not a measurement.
{"material": "amorphous Al₄₁Si₂₆Ca₂₄B₉ oxide", "family": "silicate glasses and oxynitrides", "design": {"base": "Al", "second": "B", "second_percent": 9, "third": "Si", "third_percent": 26, "fourth": "Ca", "fourth_percent": 24, "nitrogen": 0}, "nominal_atomic_percent": {"Al": 16.33, "B": 3.59, "Ca": 9.56, "O": 60.16, "Si": 10.36}, "method": "One cell of this glass, which learned potentials quenched from the melt and DFT then relaxed. One cell's values scatter about the glass's. Springs kept the hot anions from pairing. So fast a quench leaves more disorder than a real glass has, and the composition may really crystallise or unmix. VASP then calculated the cells in r²SCAN+rVV10 at one k-point, without spin. A cell counts as relaxed if no force is over 0.15 eV/Å. A learned potential proposes how the ions follow a strain or a field, and directions in which it slides are pinned. That can leave one cell's modulus a fifth too high. The moduli are Voigt's averages, an upper bound. Neighbours are counted within 1.32 times the cation's usual distance to its three nearest anions, and their means are over the cations. The mean bond length averages each kind of bond's median. The formation energy is from the elements' crystals and molecules, whose runs had their own cutoff and k-meshes, with no correction. The electrons' responses are plain r²SCAN's. The spectrum is of independent electrons on a finer mesh, with the empty bands raised by HSE06's shift. Tauc's line is fitted where α is 30,000 to 200,000 per cm, and no gap is given where it ends well below the cells' lowest transitions. The index is at 633 nm, from ε∞ in a finite field, with that spectrum's dispersion.", "check_against_measurements": {"summary": "Against measurements on dense films and bulk glasses of oxides and oxynitrides, this method's mean error, and its root-mean-square error in a change, were: density 1% low and 5% (45 cases); Young's modulus 18% low and 21% (29 cases); index 1% high and 3% (34 cases); dielectric constant κ 3% low and 37% (76 cases); Tauc gap 13% low and 23% (31 cases, and 1 with no value). Over amorphous materials of all sorts, they were 1% high and 2% for 50 bond lengths, and 1% high and 13% for 53 coordination numbers. No formation energy or thermal conductivity was compared.", "properties": {"density": {"bar": "met", "least_change_taken_as_resolved": "12%"}, "Young's modulus": {"bar": "missed, with an error in a change of 21% (23% among films), against a bar of 11% and 64% for predicting no change", "least_change_taken_as_resolved": "26%"}, "refractive index": {"bar": "missed, with an error in a change of 4.1% among films, against a bar of 3.5% and 19% for predicting no change", "least_change_taken_as_resolved": "7%"}, "dielectric constant κ": {"bar": "missed, with an error in a change of 37% (45% among films), against a bar of 15% and 90% for predicting no change", "least_change_taken_as_resolved": "57%"}, "Tauc gap": {"bar": "missed, with an error in a change of 23%, against a bar of 9% and 39% for predicting no change", "least_change_taken_as_resolved": "26%"}, "mean bond length": {"bar": "missed, with an error in a change of 2.7% among films, against a bar of 2% and 22% for predicting no change", "least_change_taken_as_resolved": "4%"}, "mean coordination number": {"bar": "missed, with an error in a change of 13% (15% among films), against a bar of 10% and 69% for predicting no change", "least_change_taken_as_resolved": "17%"}}}, "atoms_in_the_cell": {"Al": 16, "B": 4, "Ca": 9, "O": 59, "Si": 10}, "density_g_per_cm3": 2.689, "youngs_modulus_gpa": 70.472, "mean_coordination": 4.538, "mean_bond_length_angstrom": 1.937, "formation_energy_ev_per_atom": -3.145, "static_dielectric_constant": 7.372, "refractive_index": 1.601, "tauc_gap_ev": 6.4, "bulk_modulus_gpa": 52.75, "shear_modulus_gpa": 27.585, "electronic_dielectric_constant": 2.526, "hse06_gap_between_levels_at_gamma_ev": 4.981, "failures": [], "structure_from_the_learned_potential": {"cubic_cell_side_angstrom": 10.866, "positions_angstrom": {"Al": [[3.029, 2.646, 7.027], [1.046, 6.517, 8.371], [7.566, 10.125, 2.253], [3.635, 1.465, 4.531], [7.85, 10.776, 7.917], [0.489, 1.501, 5.679], [2.729, 6.232, 3.969], [9.318, 8.083, 7.437], [6.85, 6.614, 7.045], [5.246, 1.25, 8.531], [10.45, 6.641, 2.953], [6.479, 0.431, 4.501], [7.823, 5.259, 4.409], [2.731, 8.759, 8.865], [0.661, 7.581, 0.059], [6.709, 2.175, 1.835]], "B": [[0.371, 5.221, 0.457], [6.842, 2.596, 10.022], [2.87, 0.591, 10.204], [1.856, 10.195, 6.406]], "Ca": [[3.21, 3.888, 0.809], [8.035, 7.83, 10.337], [0.026, 10.467, 9.227], [0.415, 8.429, 5.081], [5.372, 10.031, 10.779], [4.112, 8.889, 5.313], [5.933, 3.642, 6.557], [10.292, 5.168, 5.857], [10.537, 1.998, 1.642]], "O": [[4.637, 2.947, 4.565], [8.385, 2.473, 2.449], [10.82, 7.255, 7.102], [7.457, 1.865, 4.865], [9.011, 3.926, 4.448], [3.522, 4.299, 6.894], [0.616, 5.907, 10.107], [2.407, 1.27, 0.498], [7.209, 9.578, 3.946], [10.627, 8.417, 2.94], [2.244, 1.93, 5.576], [4.781, 0.153, 4.775], [8.769, 1.365, 8.24], [2.766, 1.383, 3.003], [0.701, 0.037, 6.779], [10.021, 1.235, 10.53], [2.723, 9.543, 7.262], [9.052, 8.583, 5.745], [9.025, 9.524, 8.39], [0.931, 6.206, 4.067], [3.193, 7.859, 3.396], [2.037, 9.968, 5.078], [3.559, 4.923, 3.106], [10.58, 6.215, 1.249], [10.781, 2.883, 6.583], [8.981, 6.389, 3.804], [9.251, 10.579, 2.218], [0.88, 4.939, 7.599], [0.799, 4.048, 0.894], [6.317, 10.758, 8.737], [3.461, 9.972, 1.733], [10.205, 1.591, 4.283], [3.758, 5.674, 10.642], [0.874, 10.667, 1.971], [1.085, 8.157, 9.269], [2.247, 10.339, 9.795], [5.374, 3.324, 2.065], [4.661, 7.756, 1.214], [1.978, 7.849, 1.106], [6.153, 2.741, 8.858], [4.185, 8.293, 9.694], [6.404, 1.787, 0.164], [6.173, 4.97, 3.964], [6.251, 6.712, 10.268], [3.414, 6.556, 5.553], [1.882, 2.529, 8.344], [7.677, 5.345, 6.159], [4.516, 1.766, 7.065], [4.068, 0.982, 9.767], [6.445, 7.988, 5.934], [8.096, 7.101, 8.139], [10.333, 3.392, 9.116], [10.35, 8.904, 0.384], [7.179, 9.309, 0.835], [7.304, 10.498, 6.202], [2.773, 6.793, 7.997], [6.481, 0.631, 2.644], [5.288, 5.962, 7.388], [8.096, 3.142, 10.17]], "Si": [[4.725, 6.945, 10.585], [9.279, 2.233, 9.509], [3.716, 5.892, 7.016], [7.55, 9.056, 5.445], [2.408, 0.34, 1.868], [10.471, 9.61, 1.863], [3.3, 8.307, 1.85], [4.939, 4.083, 3.437], [8.768, 2.391, 4.068], [0.582, 3.409, 7.977]]}}, "structure_relaxed_by_dft": {"cubic_cell_side_angstrom": 10.836, "positions_angstrom": {"Al": [[3.016, 2.63, 7.016], [1.053, 6.495, 8.349], [7.552, 10.068, 2.233], [3.626, 1.442, 4.536], [7.846, 10.768, 7.875], [0.476, 1.492, 5.66], [2.695, 6.206, 3.959], [9.311, 8.072, 7.441], [6.85, 6.607, 7.059], [5.227, 1.243, 8.494], [10.394, 6.637, 2.941], [6.472, 0.421, 4.478], [7.784, 5.273, 4.385], [2.727, 8.731, 8.84], [0.658, 7.573, 0.053], [6.692, 2.161, 1.82]], "B": [[0.363, 5.215, 0.448], [6.808, 2.614, 9.985], [2.869, 0.586, 10.175], [1.874, 10.18, 6.392]], "Ca": [[3.197, 3.849, 0.796], [8.038, 7.569, 10.45], [0.022, 10.457, 9.232], [0.438, 8.406, 5.087], [5.429, 9.984, 10.713], [4.117, 8.85, 5.317], [5.923, 3.635, 6.524], [10.233, 5.153, 5.877], [10.514, 2.007, 1.647]], "O": [[4.614, 2.928, 4.554], [8.359, 2.48, 2.43], [10.796, 7.225, 7.089], [7.419, 1.88, 4.84], [8.985, 3.944, 4.425], [3.524, 4.274, 6.902], [0.598, 5.899, 10.065], [2.402, 1.278, 0.493], [7.2, 9.525, 3.918], [10.609, 8.41, 2.947], [2.23, 1.927, 5.565], [4.777, 0.132, 4.753], [8.711, 1.416, 8.214], [2.776, 1.39, 2.998], [0.704, 0.032, 6.763], [9.968, 1.267, 10.506], [2.742, 9.52, 7.245], [9.042, 8.525, 5.729], [9.042, 9.548, 8.323], [0.896, 6.185, 4.057], [3.167, 7.837, 3.399], [2.058, 9.956, 5.059], [3.525, 4.901, 3.093], [10.541, 6.222, 1.235], [10.737, 2.868, 6.573], [8.874, 6.413, 3.694], [9.224, 10.567, 2.215], [0.901, 4.921, 7.571], [0.792, 4.044, 0.896], [6.307, 10.731, 8.676], [3.466, 9.945, 1.717], [10.172, 1.598, 4.266], [3.679, 5.655, 10.612], [0.88, 10.651, 1.967], [1.078, 8.141, 9.236], [2.24, 10.307, 9.767], [5.356, 3.31, 2.052], [4.65, 7.701, 1.227], [1.974, 7.834, 1.1], [6.104, 2.755, 8.825], [4.18, 8.27, 9.679], [6.414, 1.763, 0.145], [6.128, 4.957, 3.985], [6.2, 6.612, 10.242], [3.39, 6.519, 5.538], [1.869, 2.509, 8.337], [7.691, 5.362, 6.144], [4.495, 1.74, 7.024], [4.074, 0.968, 9.745], [6.434, 7.975, 5.943], [8.092, 7.096, 8.169], [10.292, 3.429, 9.096], [10.334, 8.905, 0.382], [7.205, 9.207, 0.824], [7.323, 10.481, 6.155], [2.778, 6.785, 7.985], [6.472, 0.608, 2.618], [5.286, 5.949, 7.364], [8.05, 3.203, 10.133]], "Si": [[4.681, 6.901, 10.562], [9.231, 2.274, 9.488], [3.712, 5.87, 7.005], [7.548, 9.022, 5.421], [2.417, 0.348, 1.865], [10.447, 9.599, 1.864], [3.294, 8.284, 1.852], [4.908, 4.065, 3.428], [8.738, 2.407, 4.052], [0.575, 3.4, 7.962]]}}, "run_times": ["melt and quench on the learned potential PET-MAD-S 1.6 (with VASP's single points, to correct its pressure), 6 runs (98 to 103 atoms): 5,513 to 8,868 s each on 4 vCPUs (AMD EPYC).", "r²SCAN+rVV10 relaxation in VASP, 6 runs (98 to 103 atoms): 244 to 681 s each on 16 vCPUs (AMD EPYC, Intel Xeon).", "r²SCAN response to a field in VASP, 4 runs (98 to 103 atoms): 1,260 to 1,904 s each on 16 vCPUs (AMD EPYC).", "r²SCAN+rVV10 force constants in VASP, 4 runs (98 to 103 atoms): 522 to 1,172 s each on 16 vCPUs (AMD EPYC, Intel Xeon).", "r²SCAN+rVV10 elastic constants in VASP, 6 runs (98 to 103 atoms): 703 to 1,214 s each on 16 vCPUs (AMD EPYC, Intel Xeon).", "HSE06 levels in VASP, 4 runs (98 to 103 atoms): 114 to 200 s each on 16 vCPUs (AMD EPYC).", "r²SCAN optical spectrum in VASP, 4 runs (98 to 103 atoms): 439 to 670 s each on 16 vCPUs (AMD EPYC)."]}